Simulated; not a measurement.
{"formula": "AgSbS2", "space_group": "C2/c", "property": "relaxed structure and formation energy", "method": {"name": "r²SCAN", "program": "dft", "known_error": "On compounds other than oxides and halides in our tests, it missed measured formation enthalpies by 0.06 eV per atom and volumes by 1.6% on average. Its competing phases and elements may have used any of our builds. Put on one zero, their energies agreed within 0.13 meV per atom in nine of ten, but about one magnetic run in fifty ended in another state."}, "notes": ["A learned potential took the relaxation's first steps, and DFT finished it. No distortion of lower symmetry was looked for, except any that an order of spins or orbitals brings, so the crystal may be unstable against one.", "The values with spin–orbit coupling rest on a further run, with no atom moved. All the others leave it out.", "The hull is built from a list of measured and predicted phases of these elements, in the same method. Most of those were relaxed by a learned potential and then loosely by DFT, which in a few left the potential's cell as it was.", "In our tests the cohesive energies of 22 transition metals missed by 0.4 eV per atom on average, and a compound carries its elements' errors in proportion.", "A label such as Ag1 counts that element's sites, in the structure's order.", "The formation energy is relative to fcc Ag, rhombohedral Sb and orthorhombic S₈.", "r²SCAN puts Cu's and Ag's filled d levels too high, so such a compound's gap is typically 0.6 to 1.1 eV too narrow, and can close."], "caution": "Some of these results are doubtful; see the notes after them.", "values": {"formation_energy_eV_per_atom": -0.264, "energy_above_hull_meV_per_atom": 0, "cohesive_energy_eV_per_atom": 3.09, "band_gap_eV": 1.6, "gap_is_direct": false, "least_direct_gap_eV": 1.76, "density_g_per_cm3": 5.02, "volume_Å3_per_atom": 24.28, "magnetic_order": "none", "formation_energy_with_spin_orbit_eV_per_atom": -0.257, "band_gap_with_spin_orbit_eV": 1.57, "least_direct_gap_with_spin_orbit_eV": 1.73, "dimensions_of_bonding": 3, "is_polar": false, "nearest_neighbours_Å": {"Ag–S": 2.39, "Sb–S": 2.45}, "neighbours": {"Ag1": "4 S (2 at 2.39 and 2 at 3.07 Å, the nearest two 180° apart) [AgS₄, flat, with angles of 88, 92 and 180°]", "Ag2": "4 S (2 at 2.55 and 2 at 2.63 Å) [AgS₄, with angles of 97, 103, 108 and 141°]", "Sb": "4 S (3 at 2.45 to 2.53 and 1 at 3.31 Å) [SbS₃ trigonal pyramid; 1 more S at 3.43 Å]", "S1": "2 Ag at 2.39 and 2.55 Å and 2 Sb at 2.45 and 3.31 Å", "S2": "2 Sb at 2.51 and 2.53 Å and 2 Ag at 2.63 and 3.07 Å"}, "shortest_distances_of_other_pairs_Å": {"Ag–Sb": 3.79, "Sb–Sb": 3.97}, "lowest_mixture_of_other_formulas": [{"formula": "Ag3SbS3", "space_group": "P2_1/c", "share_of_atoms": 0.583, "formation_energy_eV_per_atom": -0.218, "structure_is_from": "the Materials Project"}, {"formula": "Sb2S3", "space_group": "Pnma", "share_of_atoms": 0.417, "formation_energy_eV_per_atom": -0.304, "structure_is_from": "the Materials Project"}], "energy_above_that_mixture_meV_per_atom": -10}, "measured": ["Measured at an unlisted temperature: a = 12.862 Å, b = 4.409 Å, c = 13.218 Å and β = 98.48° (Effenberger et al., American Mineralogist 87, 753, 2002; COD 9002733). The relaxed volume is 4.8% larger. In the measured cell, the relaxed fractional coordinates put every atom within 0.10 Å of its measured place.", "The measured temperature of disordering is 653 K, on changing from the monoclinic to the cubic phase (quoted by Alharbi et al., Scientific Reports, 2021).", "Measured: band gap 1.7 eV (miargyrite).", "Measured: density 5.29 g/cm³ (miargyrite, calculated from X-ray cell).", "Measured: density 5.25 g/cm³ (miargyrite, specific gravity of mineral).", "Measured on AgSbS2 (phase not stated): formation enthalpy -103 kJ/mol (298 K, EMF).", "Measured: volume 23.17 Å³/atom (diffraction)."], "structure": {"cell": {"a": 12.797, "b": 4.626, "c": 13.273, "beta": 98.65}, "sites": [["Ag", "4a", 0, 0, 0], ["Ag", "4e", 0, 0.4914, 0.25], ["Sb", "8f", 0.2452, 0.0246, 0.8723], ["S", "8f", 0.1088, 0.3074, 0.4142], ["S", "8f", 0.1439, 0.1524, 0.699]], "relaxed_in": "r²SCAN", "before_relaxation": {"source": "a calculated one from the Materials Project", "space_group": "Cc", "cell": {"a": 13.053, "b": 4.557, "c": 13.303, "beta": 98.16}, "sites": [["Ag", "4a", 0, 0.0072, 0], ["Ag", "4a", 0.0027, 0.489, 0.7501], ["Sb", "4a", 0.2449, 0.4675, 0.6197], ["Sb", "4a", 0.2566, 0.0288, 0.8726], ["S", "4a", 0.1097, 0.1915, 0.1644], ["S", "4a", 0.1445, 0.3471, 0.4459], ["S", "4a", 0.354, 0.1473, 0.0483], ["S", "4a", 0.3911, 0.3223, 0.333]]}}, "notes_on_the_results": {"notes": ["The crystal's relaxation began in space group Cc with 16 atoms in the primitive cell, and ended within 0.03 Å of the higher symmetry of space group C2/c.", "Through its 4 S, Ag1 shares edges with 2 Sb, and corners with 4 Ag (Ag–S–Ag 91 to 109°) and 4 Sb. Through its 4 S, Ag2 shares corners with 4 Ag (Ag–S–Ag 91 to 109°) and 8 Sb. Through its 4 S, Sb shares edges with 1 Ag and 1 Sb, and corners with 6 Ag and 2 Sb (Sb–S–Sb 105°).", "Learned potentials relaxed some other structures of this formula and put them higher, and DFT didn't calculate them, so one may still be lower.", "The relaxed crystal is itself among the listed phases, one from the Materials Project, and the Materials Project or the COD lists a sample in its space group.", "No moments survive from a start with parallel spins.", "The band gap is indirect, from a point near k = (0.03, 0.32, 0) to a point near k = (0.37, 0, 0.12). The least direct gap lies at Γ. Here k is in the reciprocal axes of the conventional cell."]}, "run_times": {"relaxation_and_ground_state": ["The learned potential PET-MAD, first guess at the structure, which DFT may not use (16 atoms): 14 s on 4 vCPUs (AMD EPYC).", "r²SCAN single point, 2 runs (16 atoms): 16 s (25 k-points) and 28 s (30 k-points, spin-polarised) on 4 vCPUs (AMD EPYC).", "r²SCAN relaxation, 2 runs (16 atoms): 16 s (108 k-points, 2 steps) and 23 s (30 k-points, 10 steps) on 16 vCPUs (AMD EPYC).", "r²SCAN single point with band energies, 3 runs (16 atoms, 30 k-points): from 16 s (bands at 62 k-points) to 18 s (bands at 67 k-points) on 16 vCPUs (AMD EPYC), summing to 50 s.", "r²SCAN+SOC single point with band energies (16 atoms, 25 k-points, bands at 12 k-points): 29 s on 16 vCPUs (AMD EPYC).", "Together these used 35 vCPU-minutes."]}}